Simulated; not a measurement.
{"molecule": "Co(MeCp)", "what": "How (methylcyclopentadienyl)cobalt ionises, takes up an electron and breaks into ions, in the gas", "formula": "C6H7Co", "ligands": {"MeCp": "methylcyclopentadienyl"}, "about": "Each species is calculated as one molecule in vacuum, in its lowest form found. Molecules are chosen to fill series, and some have never been made.", "series": ["The ions of M(MeCp), in the gas", "The ions of CoX, in the gas", "The ions of Co(MeCp)(CO)ₙ, in the gas", "Ions by the loss of MeCp from M(MeCp), in the gas", "Ions by the loss of X from CoX, in the gas", "Ions by the loss of MeCp from Co(MeCp)(CO)ₙ, in the gas"], "method": {"program": "PySCF 2.15.1, with density fitting. Our own code converges most of its orbitals, by direct minimisation, moves the atoms, and does some of its sums in a faster order.", "structures": "Relaxed in ωB97X-D3(BJ) and def2-TZVP (def2-SVP on C and H past 12 atoms), with core potentials beyond Kr, and with diffuse s and p functions for an anion. Differences of its forces gave the harmonic vibrations. Hirshfeld's charges and spins rest on spherical, spin-restricted Hartree–Fock atoms in their ground configurations, with fractional fillings.", "search": "A neutral's shapes, conformers and spins were searched with the learned potential OrbMol-v2, and then with DFT. Each ion was relaxed in its likely spins, first in def2-SVP, from the neutral's structure, from forms that the potential proposed and, with up to 8 atoms, from stretched and bent ones. It's the lowest form that any start reached, even if its bonds changed. Other isomers weren't searched for, and may lie lower.", "energies": "Differences of single points on those structures, with all electrons and scalar relativity (X2C), in x2c-TZVPPall with diffuse s, p and d functions (on H, x2c-TZVPall with a diffuse s). Each electronic state is the lowest found in ωB97X-D3(BJ), and the other methods start from it. Open shells are unrestricted, and so is a singlet where that was found to lower it. The main method is ωB97M-V, whose VV10 term is added after convergence, and B2GP-PLYP is a double hybrid. Each species has the spin that is lowest in ωB97M-V, unless all three other functionals put another lower. PBE0, and r²SCAN more so, tend to spread a hole or an extra electron too widely, which makes such ions too stable. An anion counts only if it holds its electron, in ωB97M-V and at its own structure, since the energy of one that doesn't depends on the basis.", "CCSD(T)": "On BHandHLYP's determinant of the same state, in x2c-QZVPPall with diffuse s to f functions (on H, x2c-TZVPPall with diffuse s and p). The empty orbitals are cut to the natural ones with fillings over about 10⁻⁴, and MP2 adds the rest. The valence is correlated, with the outer core of groups 1 to 12 and the filled d shell of groups 13 and 14. It isn't extrapolated to a complete basis.", "shared_terms": "Every method's value includes the same spin–orbit shift, from two-component X2C with Boettger's screening, in a split-valence basis, with 30% exact and 70% non-collinear Slater exchange, whose spin part is scaled where a transition metal's spin would otherwise change. In tests that scaling itself lowered a state by up to 0.14 eV (2% of an ionisation energy), and which states had it isn't recorded. The shift can also miss much of a degenerate level's lowering, which matters most in small radicals of heavy metals. Adiabatic values and thresholds are for 0 K, with the same unscaled zero-point energies. Vertical ones have none. An affinity is positive where the anion lies below the neutral.", "neutrals_whose_search_was_refined_in_PBE0-D3(BJ)_in_dft": ["Co(MeCp)", "MeCp"]}, "checks_against_measurements": ["On 24 measured vertical ionisation energies of transition metals' compounds (d⁰ and d¹⁰ halides and oxides, metallocenes and two carbonyls), ωB97M-V is off by a mean of 0.22 eV (2.3%), which passes the limit of 5% that was set beforehand, as do its trends. Its mean signed error is -0.7%, and its largest is 0.64 eV. Its differences between related molecules are 32% off, and 27 of the 30 that are clearly not zero have the right sign. The other methods' mean errors are PBE0-D3(BJ) 3.5% on 24, r²SCAN-D4 4.2% on 24, B2GP-PLYP-D3(BJ) 4.2% on 24, CCSD(T) 1.6% on 16.", "On 23 measured adiabatic ionisation energies of transition metals' compounds (small oxides, carbonyls, Cp compounds and three monofluorides), ωB97M-V is off by a mean of 0.22 eV (2.9%), which passes the limit of 5% that was set beforehand, as do its trends. Its mean signed error is -1.8%, and its largest is 0.68 eV. Its differences between related molecules are 16% off, and 37 of the 38 that are clearly not zero have the right sign. The other methods' mean errors are PBE0-D3(BJ) 2.4% on 23, r²SCAN-D4 2.7% on 23, B2GP-PLYP-D3(BJ) 7.1% on 23, CCSD(T) 1.7% on 14.", "On 36 measured adiabatic electron affinities of transition metals' compounds (mostly oxides and carbonyls, with only two halides), ωB97M-V is off by a mean of 0.20 eV (9.8%), which passes the limit of 12% that was set beforehand, as do its trends. It had no case like this one, so this counts as unchecked.", "On 14 measured vertical detachment energies (two thirds of them of metal halides' closed-shell anions), ωB97M-V is off by a mean of 0.13 eV (2.7%), but that is too few to judge. It gave no value for 1 more. Its mean signed error is -2.0%, and its largest is 0.22 eV. Its differences between related molecules are 17% off, and 5 of the 5 that are clearly not zero have the right sign. The other methods' mean errors are PBE0-D3(BJ) 11.1% on 14, r²SCAN-D4 15.0% on 14, B2GP-PLYP-D3(BJ) 5.4% on 14, CCSD(T) 1.2% on 14.", "On 16 measured thresholds of dissociative ionisation (of halomethanes, three hydrides and three carbonyls), ωB97M-V is off by a mean of 0.25 eV (2.1%), which passes the limit of 3% that was set beforehand, as do its trends. It had no case like this one, so this counts as unchecked.", "Vertical affinities and the other thresholds have no check of their own."], "check_of_the_search": "120 of these molecules, of up to 25 atoms, were drawn at random and calculated again from other starts, with twice the search. Of 63 main-group ones, 59 kept their ionisation energies and adiabatic affinity within 0.05 eV (about 0.5% of an ionisation energy), and in 1 a value changed by over 0.2 eV or only one search found the ion. Of 57 with a transition metal, 54 kept their ionisation energies and adiabatic affinity within 0.05 eV (about 0.5% of an ionisation energy), and in none a value changed by over 0.2 eV or only one search found the ion.", "check_in_a_second_code": "Psi4 1.11 repeated ωB97M-V's single points for 56 small molecules drawn at random, from its own first guess and with no search for the electronic state. Of 99 adiabatic ionisation energies and affinities, 88 agree within 0.02 eV (about 0.2% of an ionisation energy, or 1% of an affinity), and 9 differ by over 0.1 eV. In 8 of those Psi4's total energies are the higher, as they would be if it stopped in a higher state. The median difference is 0.3 meV. ", "doubts": ["Some of these results are doubtful; see the notes after them."], "ionisation": {"vertical_ionisation_energy": {"eV": {"ωB97M-V": 6.56, "PBE0-D3(BJ)": 6.45, "r²SCAN-D4": 6.51, "B2GP-PLYP-D3(BJ)": 6.88, "CCSD(T)": 6.64}, "agreement": "They agree on its sign, and span 0.43 eV (7% of ωB97M-V's).", "of_which_eV": {"spin–orbit": 0.0}}, "adiabatic_ionisation_energy": {"eV": {"ωB97M-V": 6.55, "PBE0-D3(BJ)": 6.43, "r²SCAN-D4": 6.5, "B2GP-PLYP-D3(BJ)": 6.88, "CCSD(T)": 6.64}, "agreement": "They agree on its sign, and span 0.45 eV (7% of ωB97M-V's).", "of_which_eV": {"zero-point": 0.02, "spin–orbit": 0.0}}, "the_ion's_relaxation_from_the_neutral's_structure_in_ωB97M-V_eV": -0.04, "the_orbital_that_is_emptied_in_ωB97M-V": {"percent_on": {"Co 3d": 92, "C 2p": 6}, "rms_radius_Å": 1.0, "without_that_electron_it_is_a": "quartet"}}, "attachment": {"vertical_electron_affinity": {"eV": {"ωB97M-V": 0.56, "PBE0-D3(BJ)": 0.75, "r²SCAN-D4": 0.96, "B2GP-PLYP-D3(BJ)": 0.74, "CCSD(T)": 0.86}, "agreement": "They agree on its sign, and span 0.40 eV (71% of ωB97M-V's).", "of_which_eV": {"spin–orbit": 0.0}}, "adiabatic_electron_affinity": {"eV": {"ωB97M-V": 0.64, "PBE0-D3(BJ)": 0.79, "r²SCAN-D4": 0.98, "B2GP-PLYP-D3(BJ)": 0.77, "CCSD(T)": 0.82}, "agreement": "They agree on its sign, and span 0.34 eV (53% of ωB97M-V's).", "of_which_eV": {"zero-point": 0.04, "spin–orbit": 0.0}}, "anion's_vertical_detachment_energy": {"eV": {"ωB97M-V": 0.66, "PBE0-D3(BJ)": 0.85, "r²SCAN-D4": 1.09, "B2GP-PLYP-D3(BJ)": 0.82, "CCSD(T)": 0.94}, "agreement": "They agree on its sign, and span 0.43 eV (65% of ωB97M-V's).", "of_which_eV": {"spin–orbit": -0.01}}, "the_ion's_relaxation_from_the_neutral's_structure_in_ωB97M-V_eV": -0.04, "the_extra_electron's_orbital_in_the_relaxed_anion_in_ωB97M-V": {"percent_on": {"Co 4s": 72, "beyond the free atoms' filled and partly filled shells": 25}, "rms_radius_Å": 2.4, "without_that_electron_it_is_a": "triplet"}}, "breaking": {"a_threshold_is": "The least energy that an electron has to bring, for two parts at rest in their lowest forms. An ion can appear later than that, since no barrier or rate of breaking is calculated, and attachment happens only at the molecule's resonances, which aren't calculated either. A negative threshold means that the step gives out energy. To break a bond into neutrals or an ion pair, an electron usually has to excite the molecule first, which can take several eV more than the energy given. Only the breaks that are listed were calculated, and another, such as one within a ligand or the loss of H2 or HX, may need less.", "breaks": [{"parts": [{"species": "Co", "name": "cobalt atom", "spins": {"Co": "quartet", "Co⁺": "triplet", "Co⁻": "triplet"}, "in_ωB97M-V_eV": {"adiabatic ionisation energy": 7.25, "adiabatic electron affinity": 1.0}}, {"species": "MeCp", "name": "methylcyclopentadienyl radical", "spins": {"MeCp": "doublet", "MeCp⁺": "triplet", "MeCp⁻": "singlet"}, "in_ωB97M-V_eV": {"adiabatic ionisation energy": 8.0, "adiabatic electron affinity": 1.6}}], "thresholds": [{"bond dissociation energy at 0 K": "Co(MeCp) → Co + MeCp", "eV": {"ωB97M-V": 2.92, "PBE0-D3(BJ)": 2.67, "r²SCAN-D4": 2.71, "B2GP-PLYP-D3(BJ)": 2.84, "CCSD(T)": 3.33}, "agreement": "They agree on its sign, and span 0.66 eV (23% of ωB97M-V's).", "of_which_eV": {"zero-point": -0.09, "spin–orbit": -0.01}}, {"dissociative ionisation": "e⁻ + Co(MeCp) → Co⁺ + MeCp + 2 e⁻", "eV": {"ωB97M-V": 10.17, "PBE0-D3(BJ)": 10.29, "r²SCAN-D4": 10.69, "B2GP-PLYP-D3(BJ)": 10.26, "CCSD(T)": 10.72}, "agreement": "They agree on its sign, and span 0.55 eV (5% of ωB97M-V's).", "of_which_eV": {"zero-point": -0.09, "spin–orbit": -0.06}, "dissociation_energy_of_Co(MeCp)⁺_into_these_in_ωB97M-V_eV": 3.62}, {"dissociative ionisation": "e⁻ + Co(MeCp) → Co + MeCp⁺ + 2 e⁻", "eV": {"ωB97M-V": 10.92, "PBE0-D3(BJ)": 10.57, "r²SCAN-D4": 10.56, "B2GP-PLYP-D3(BJ)": 10.72, "CCSD(T)": 11.41}, "agreement": "They agree on its sign, and span 0.85 eV (8% of ωB97M-V's).", "of_which_eV": {"zero-point": -0.06, "spin–orbit": -0.01}, "dissociation_energy_of_Co(MeCp)⁺_into_these_in_ωB97M-V_eV": 4.37}, {"dissociative attachment": "e⁻ + Co(MeCp) → Co⁻ + MeCp", "eV": {"ωB97M-V": 1.92, "PBE0-D3(BJ)": 1.8, "r²SCAN-D4": 1.8, "B2GP-PLYP-D3(BJ)": 1.98, "CCSD(T)": 2.26}, "agreement": "They agree on its sign, and span 0.46 eV (24% of ωB97M-V's).", "of_which_eV": {"zero-point": -0.09, "spin–orbit": 0.0}, "dissociation_energy_of_Co(MeCp)⁻_into_these_in_ωB97M-V_eV": 2.56}, {"dissociative attachment": "e⁻ + Co(MeCp) → Co + MeCp⁻", "eV": {"ωB97M-V": 1.32, "PBE0-D3(BJ)": 1.12, "r²SCAN-D4": 1.21, "B2GP-PLYP-D3(BJ)": 1.19, "CCSD(T)": 1.67}, "agreement": "They agree on its sign, and span 0.55 eV (42% of ωB97M-V's).", "of_which_eV": {"zero-point": -0.11, "spin–orbit": -0.01}, "dissociation_energy_of_Co(MeCp)⁻_into_these_in_ωB97M-V_eV": 1.96}, {"ion pair": "e⁻ + Co(MeCp) → Co⁺ + MeCp⁻ + e⁻", "eV": {"ωB97M-V": 8.57, "PBE0-D3(BJ)": 8.74, "r²SCAN-D4": 9.19, "B2GP-PLYP-D3(BJ)": 8.61, "CCSD(T)": 9.07}, "agreement": "They agree on its sign, and span 0.62 eV (7% of ωB97M-V's).", "of_which_eV": {"zero-point": -0.11, "spin–orbit": -0.06}}]}], "notes": ["In ωB97M-V the lowest dissociative ionisation here is e⁻ + Co(MeCp) → Co⁺ + MeCp + 2 e⁻, at 10.17 eV. Another is lower in r²SCAN-D4.", "In ωB97M-V the lowest dissociative attachment here is e⁻ + Co(MeCp) → Co + MeCp⁻, at 1.32 eV. It's the lowest in the other methods too."]}, "structures": [{"species": "Co(MeCp)", "spin": "triplet", "⟨S²⟩_in_ωB97M-V": 2.02, "spins_relaxed": ["singlet", "triplet", "quintet"], "in_ωB97X-D3(BJ)": {"parts": [{"part": "Co", "count": 1, "Hirshfeld_charge_e": 0.24, "Hirshfeld_spin": 1.88}, {"part": "MeCp", "count": 1, "distances_Å": {"Co–C": [2.116, 2.116, 2.116, 2.117, 2.122]}, "Hirshfeld_charge_e": -0.23, "Hirshfeld_spin": 0.12}], "zero_point_energy_eV": 3.027, "atoms_Å": "Co 0.000 0.000 0.000; C -0.881 -0.426 -1.876; C 0.252 0.430 -2.062; C 0.250 1.768 -2.751; C 1.404 -0.260 -1.562; C 0.981 -1.540 -1.070; C -0.429 -1.642 -1.264; H -1.901 -0.205 -2.194; H 1.051 2.418 -2.368; H -0.709 2.290 -2.610; H 0.408 1.654 -3.837; H 2.429 0.110 -1.599; H 1.628 -2.312 -0.652; H -1.048 -2.507 -1.020"}}, {"species": "Co(MeCp)⁺", "spin": "quartet", "⟨S²⟩_in_ωB97M-V": 3.76, "spins_relaxed": ["doublet", "quartet", "sextet"], "electronic_energies_of_other_low_spins_over_this_one_eV": {"doublet": {"ωB97M-V": 0.41, "PBE0-D3(BJ)": 0.45, "r²SCAN-D4": 0.2, "B2GP-PLYP-D3(BJ)": 0.19, "note": "This is a mixture of spins (⟨S²⟩ is 1.27 in ωB97M-V), so the pure doublet's gap may differ much."}}, "starts_relaxed": {"by the learned potential": 32, "by DFT": 5}, "in_ωB97X-D3(BJ)": {"parts": [{"part": "Co", "count": 1, "Hirshfeld_charge_e": 0.66, "Hirshfeld_spin": 2.51}, {"part": "MeCp", "count": 1, "distances_Å": {"Co–C": [2.116, 2.118, 2.156, 2.159, 2.209]}, "Hirshfeld_charge_e": 0.34, "Hirshfeld_spin": 0.49}], "zero_point_energy_eV": 3.051, "atoms_Å": "Co 0.000 0.000 0.000; C -0.210 1.284 -1.722; C -1.252 1.633 -0.803; C -1.505 2.988 -0.216; C -2.028 0.449 -0.577; C -1.490 -0.610 -1.373; C -0.360 -0.091 -2.085; H 0.553 1.968 -2.099; H -2.185 3.545 -0.882; H -1.989 2.922 0.768; H -0.579 3.573 -0.126; H -2.900 0.381 0.075; H -1.884 -1.626 -1.443; H 0.263 -0.639 -2.795"}}, {"species": "Co(MeCp)⁻", "spin": "quartet", "⟨S²⟩_in_ωB97M-V": 3.77, "spins_relaxed": ["doublet", "quartet"], "electronic_energies_of_other_low_spins_over_this_one_eV": {"doublet": {"ωB97M-V": 0.15, "PBE0-D3(BJ)": 0.28, "r²SCAN-D4": 0.35, "B2GP-PLYP-D3(BJ)": 0.28, "note": "This is a mixture of spins (⟨S²⟩ is 1.77 in ωB97M-V), so the pure doublet's gap may differ much."}}, "starts_relaxed": {"by the learned potential": 18, "by DFT": 3}, "in_ωB97X-D3(BJ)": {"parts": [{"part": "Co", "count": 1, "Hirshfeld_charge_e": -0.39, "Hirshfeld_spin": 2.79}, {"part": "MeCp", "count": 1, "distances_Å": {"Co–C": [2.205, 2.21, 2.211, 2.215, 2.215]}, "Hirshfeld_charge_e": -0.61, "Hirshfeld_spin": 0.21}], "zero_point_energy_eV": 2.985, "atoms_Å": "Co 0.000 0.000 0.000; C -0.874 -0.475 -1.974; C 0.260 0.372 -2.158; C 0.258 1.725 -2.818; C 1.408 -0.324 -1.673; C 0.981 -1.598 -1.180; C -0.426 -1.691 -1.366; H -1.899 -0.235 -2.261; H 1.059 2.363 -2.413; H -0.698 2.246 -2.646; H 0.408 1.649 -3.912; H 2.433 0.052 -1.689; H 1.621 -2.363 -0.737; H -1.054 -2.540 -1.090"}}], "notes_on_the_results": {"doubts": ["ωB97M-V is 0.55 eV from CCSD(T) for e⁻ + Co(MeCp) → Co⁺ + MeCp + 2 e⁻ (and over 0.35 eV for 4 more thresholds), so the main value is unsure.", "CCSD(T) is unsure, since its triples move it by 0.65 eV for e⁻ + Co(MeCp) → Co⁺ + MeCp + 2 e⁻.", "The methods disagree on the spin of MeCp⁺: the singlet is lower in ωB97M-V, by up to 0.04 eV. The relaxed MeCp⁺ is taken as the triplet in every method."]}, "run_times": ["ωB97X-D3(BJ) relaxations of a neutral species, with its vibrations, and its single points in four functionals and with spin–orbit coupling, and its ions at that structure, its Hartree–Fock orbitals and its dipole in small fields, in PySCF (14 atoms): 2,059 s on 8 vCPUs (AMD EPYC).", "CCSD(T) in a quadruple-zeta basis, in PySCF, 6 runs (14 atoms): 2,648 to 4,578 s each on 32 vCPUs (AMD EPYC).", "search over the ions' shapes, conformers and spins, with the learned potential OrbMol-v2, 2 runs (13 to 14 atoms): 52 to 146 s each on 4 vCPUs (AMD EPYC).", "ωB97X-D3(BJ) relaxations of a cation, with its vibrations, and its single points in four functionals and with spin–orbit coupling, in PySCF (14 atoms): 1,061 s on 8 vCPUs (AMD EPYC).", "ωB97X-D3(BJ) relaxations of an anion, with its vibrations, and its single points in four functionals and with spin–orbit coupling, in PySCF (14 atoms): 1,687 s on 8 vCPUs (Intel Xeon).", "ωB97X-D3(BJ) relaxations of a neutral species, with its vibrations, and its single points in four functionals and with spin–orbit coupling, and its ions at that structure, its Hartree–Fock orbitals and its dipole in small fields, in PySCF, 2 runs (1 to 13 atoms): 77 to 669 s each on 4 vCPUs (AMD EPYC).", "CCSD(T) in a quadruple-zeta basis, in PySCF, 3 runs (1 atoms): 13 to 25 s each on 4 vCPUs (AMD EPYC).", "ωB97X-D3(BJ) relaxations of a cation, with its vibrations, and its single points in four functionals and with spin–orbit coupling, in PySCF, 2 runs (1 to 13 atoms): 26 to 481 s each on 4 vCPUs (AMD EPYC).", "ωB97X-D3(BJ) relaxations of an anion, with its vibrations, and its single points in four functionals and with spin–orbit coupling, in PySCF, 2 runs (1 to 13 atoms): 38 to 534 s each on 4 vCPUs (AMD EPYC).", "CCSD(T) in a quadruple-zeta basis, in PySCF, 6 runs (13 atoms): 183 to 767 s each on 8 vCPUs (AMD EPYC)."]}